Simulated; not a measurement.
{"formula": "VNi9Ge2", "space_group": "P4/mmm", "property": "orbital make-up of the electronic states", "method": {"name": "r²SCAN, with Löwdin's projections of the states", "program": "our DFT code", "known_error": "In our tests on 61 crystals, our DFT code and VASP agreed within 0.05 eV on a centre and 1 point on a share nine times in ten, but another choice of orbitals often changes a share by 10 to 60% of itself, and typically moves a centre by 0.1 eV, or by 0.3 for an early metal's d and 0.7 for a metal's p."}, "notes": ["Our DFT code projects the states on free atoms' orbitals, made orthogonal by Löwdin's method, and our own script averages over energy, so counts and shares are approximate.", "A shell's centre is the mean energy of the middle 80% of its filled states, over all its element's atoms, and its marks are the means around their 10% and 90% points. Its count includes its share of the bonds, so a formally empty shell has one too.", "Energies are from the Fermi level, and states are counted down to −12 eV, or −17 for V 3d, Ge 4s and Ge 4p. A shell may have gaps between its marks, so its centre is a mean and needn't be a level. Weight in a distant band can pull a mark far out, and the centre too.", "Densities of states are of both spins, and are converged to about 5%, except beside narrow peaks and in dips. Those at the Fermi level are averaged over about 0.1 eV, so beside a steep edge they take in its tail.", "The rest of the states lies in shells that aren't named, such as most elements' outer s, or in no orbital, as between the atoms. Most metals' empty p shells aren't projected on, so their neighbours' counts and shares take in part of that weight."], "structure": {"cell": {"a": 3.528, "c": 10.573}, "sites": [["V", "1a", 0, 0, 0], ["Ni", "1c", 0.5, 0.5, 0], ["Ni", "2e", 0, 0.5, 0.5], ["Ni", "2h", 0.5, 0.5, 0.3319], ["Ni", "4i", 0, 0.5, 0.1625], ["Ge", "2g", 0, 0, 0.3346]], "relaxed_in": "r²SCAN", "starting_structure": "a calculated one from the Alexandria database"}, "values": {"filled_shells": {"V 3d": {"electrons_per_atom": 3.9, "centre_eV": -3.15, "lower_mark_eV": -5.0, "upper_mark_eV": -1.2}, "Ni 3d": {"electrons_per_atom": 8.9, "centre_eV": -2.37, "lower_mark_eV": -4.3, "upper_mark_eV": -0.9}, "Ge 4s": {"electrons_per_atom": 1.5, "centre_eV": -10.14, "lower_mark_eV": -12.0, "upper_mark_eV": -4.0}, "Ge 4p": {"electrons_per_atom": 3.1, "centre_eV": -5.17, "lower_mark_eV": -7.6, "upper_mark_eV": -2.3}}, "states_at_the_fermi_level_per_eV_per_atom": 0.41, "mean_states_per_eV_per_atom_in_ranges_from_the_fermi_level": {"−1.5 to 0 eV": 1.31, "−0.3 to 0 eV": 0.24, "0 to 0.3 eV": 0.95, "0 to 1.5 eV": 0.78}, "shares_at_the_fermi_level_percent": {"Ni 3d": 65, "V 3d": 21, "Ge 4p": 11, "the rest": 3}, "states_at_the_fermi_level_per_eV_per_atom_of_its_element": {"V 3d": 1.02, "Ni 3d": 0.36, "Ge 4s": 0.005, "Ge 4p": 0.27}}, "ground_state": {"method": "r²SCAN", "program": "our DFT code", "energy_above_hull_meV_per_atom": 3, "magnetic_order": "none"}, "notes_on_the_results": {"notes": ["Within 1.5 eV of the Fermi level the density of states, per eV and atom and averaged over about 0.1 eV, is highest (3.12) at the lower end of that range. Within 1.5 eV of the Fermi level it is lowest (0.21) at −0.15 eV."]}, "run_times": {"this_property": ["Our DFT code, r²SCAN single point with density of states (12 atoms, 400 k-points, 2,527-point k-mesh for the density of states): 27 s on 16 vCPUs (AMD EPYC)."]}}